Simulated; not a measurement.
{"property": "XPS core-level shifts at a defect", "host": "hafnon, HfSiO₄", "formula": "HfSiO4", "space_group": "I4_1/amd", "defect": "a vacancy of O next to an interstitial H", "symbol": "v_O–H_i(-3)", "charge": -3, "series": ["Core-level shifts of the host's atoms around an interstitial guest next to a vacancy of O in hafnon, HfSiO₄"], "method": "Every value is calculated by DFT, and not measured, in the plane-wave PAW program VASP 6.6.1. The cell has 180 sites, on a lattice from r²SCAN in our DFT code, with one mean-value k-point, a cutoff of 410 eV and the PAW files H, Hf_sv_GW, O and Si_GW. The start is the lowest state of this charge in an earlier search of many sites, shapes and spins, in r²SCAN and HSE06. Its relaxation is in the meta-GGA r²SCAN, as a closed shell. That state's bonds, charges and core levels are used to choose at most three atoms, within 5.5 Å of the defect. On that structure, r²SCAN, the screened hybrid HSE06 and the GGA PBEsol give each one's binding energy as the difference of two total energies (ΔSCF), without and with a whole core hole. Its electron leaves the cell, the valence electrons relax, and the atoms and the other core electrons are held. The hole has no spin, and there is no spin–orbit coupling. Such an energy holds a constant of the PAW file, so only its shift is given, from a reference in the same supercell. Our own code aligns each cell with the perfect one by its far atoms' core levels, and takes out the potential of a charged defect's images, as Kumagai and Oba's point charges (Phys. Rev. B 89, 195205) in the crystal's calculated static permittivity. Bader charges are from critic2, with the smooth valence density summed in the whole density's basins, so they can differ from all-electron ones. The warm-ups start from neutral atoms' density, which in a charged cell draws a harmless warning from VASP's mixer (BRMIX).", "definitions": "A positive shift is to a higher binding energy. It's that between two peaks of one sample, with one Fermi level, in the limit of few defects. A defect that moves the Fermi level also moves all the peaks together, which isn't counted. A charged defect's own potential is counted, with no screening by free carriers or by a nearby defect of the other sign. The initial-state part is from the Kohn–Sham core level in the ground state, and the screening part is the rest, which is negative where the electrons screen the hole better than at the reference. The final state is the one that an SCF with a closed shell reached, and there are no satellites, widths or intensities. Few atoms lie beside a dilute defect, so a shift doesn't show that its peak could be seen. A small v is a vacancy.", "lab_check": "This method missed its lab check, whose mark was a mean miss of 25%. On 36 shifts of a host's atom with one or two known bonds changed, r²SCAN's mean miss was 0.63 eV, or 56% of the measured shifts' mean size (59% in HSE06 and 52% in PBEsol). Of the 34 that were measured at 0.3 eV or more, it gave 33 the right sign and 1 almost no shift, but it gave the smaller shift of Si–H in silicon the wrong sign. All are lines of O, C, Si, Ge or As, so no metal's line was checked, and none was measured at a lone defect in a bulk crystal. They are of the same bond at a surface, at an interface or in a film, where its strain, screening and charge differ. Our shift was too large in 13 of the 14 where our defect was charged (mostly O–H), and too small in 15 of the 22 where it was neutral. On 6 shifts between two forms of a guest, mostly in heavily doped or implanted samples, r²SCAN's mean miss was 2.55 eV (89%), with every sign right. Most of that miss is from two shifts in SiO₂ between forms of opposite charge, which it made about 2.5 times too large.", "known_error": "In our tests in r²SCAN, a cell about twice as large moved 35 shifts at 16 charged defects by a mean 0.02 eV (1.5% of their mean size) and at most 0.08, and 12 shifts at 6 neutral ones by a mean 0.04 eV (6%) and at most 0.15, at a deep defect in silicon. A cutoff of 600 eV with harder PAW files for the light elements moved 20 shifts by a mean 0.01 eV (0.7%). Like atoms' core levels in the perfect cells differ by up to 0.04 eV, and mostly by under 0.01, so a shift of under 0.1 eV means little. Searching 61 defects again, with three times the random moves, found a lower state at 7 of their 183 stable charges (4%).", "notes": ["H has no core level.", "In our tests on a few gas molecules, this PAW file for Hf, with its frozen core, made Hf 4f shifts from the HfO₂ molecule's line about 0.3 eV (19%) larger than all-electron ΔSCF's in PySCF.", "In our tests on a few gas molecules, the frozen core of this PAW file for Si made Si 2p shifts about 10% larger than all-electron ΔSCF's in PySCF with bonds to F or Cl, and about 20% with bonds to O."], "lines": [{"line": "Hf 4f", "atom": "Hf3", "which": "the Hf whose bonds the defect changes most, or one of several such, which is on or near a site of its own, 1.5 Å from the nearest part of the defect", "neighbours_in_r²SCAN": "1 H at 1.87 Å, 6 O at 2.21 to 2.73 Å, 1 Si at 2.52 Å and 1 Hf at 3.05 Å", "Bader_charge_in_r²SCAN_e": 1.95, "against": "the line of Hf in the perfect crystal", "shift_eV": {"r²SCAN": -4.01, "HSE06": -4.18, "PBEsol": -3.62}, "agreement_between_methods": "The three methods agree on the sign. They span 0.56 eV, or 14% of their mean size.", "parts_in_r²SCAN_eV": {"initial_state": -3.2, "screening": -0.81}, "alignment_and_images_included_in_r²SCAN_eV": -0.81, "reference_sites_in_r²SCAN": [{"neighbours": "8 O at 2.12 to 2.26 Å", "Bader_charge_e": 2.74}]}, {"line": "O 1s", "atom": "O18", "which": "the O whose bonds the defect changes most, or one of several such, which is on or near a site of its own, 4.3 Å from the nearest part of the defect", "neighbours_in_r²SCAN": "1 Si at 1.58 Å and 1 Hf at 1.99 Å", "Bader_charge_in_r²SCAN_e": -1.48, "against": "the line of O in the perfect crystal", "shift_eV": {"r²SCAN": -1.58, "HSE06": -1.63, "PBEsol": -1.54}, "agreement_between_methods": "The three methods agree on the sign. They span 0.09 eV, or 6% of their mean size.", "parts_in_r²SCAN_eV": {"initial_state": -1.62, "screening": 0.04}, "alignment_and_images_included_in_r²SCAN_eV": -0.75, "reference_sites_in_r²SCAN": [{"neighbours": "1 Si at 1.62 Å and 2 Hf at 2.12 to 2.26 Å", "Bader_charge_e": -1.48}]}, {"line": "Si 2p", "atom": "Si2", "which": "the Si whose bonds the defect changes most, or one of several such, which is on or near a site of its own, 1.2 Å from the nearest part of the defect", "neighbours_in_r²SCAN": "1 H at 1.75 Å, 3 O at 1.76 to 1.79 Å and 1 Hf at 2.52 Å", "Bader_charge_in_r²SCAN_e": 1.68, "against": "the line of Si in the perfect crystal", "shift_eV": {"r²SCAN": -3.23, "HSE06": -3.21, "PBEsol": -3.01}, "agreement_between_methods": "The three methods agree on the sign. They span 0.22 eV, or 7% of their mean size.", "parts_in_r²SCAN_eV": {"initial_state": -2.33, "screening": -0.9}, "alignment_and_images_included_in_r²SCAN_eV": -0.81, "reference_sites_in_r²SCAN": [{"neighbours": "4 O at 1.62 Å", "Bader_charge_e": 3.19}]}], "structure_in_r²SCAN": {"shape": "One H lies between the sites, with 1 Si at 1.75 Å and 1 Hf at 1.87 Å. A 3-fold site of O is empty, 1.08 Å from the H. Of the host's other atoms, these have drawn together: Hf–Si from 3.61 to 2.52 Å.", "largest_force_eV_per_Å": 0.03, "nearest_and_most_shifted_atoms": {"columns": "atom, x, y and z (Å from the defect's middle), Bader charge (e), and initial-state shift (eV; Hf 4f, O 1s and Si 2p) from its own site in the perfect crystal, or for one of the defect's own atoms from its reference", "rows": ["H1 -0.055 -0.530 0.093 -0.60 –", "Si2 -0.731 0.601 -1.056 +1.68 -2.33", "Hf3 1.492 0.529 0.126 +1.95 -3.20", "O4 -1.279 -1.632 1.496 -1.48 -1.01", "Hf5 -1.099 0.541 1.743 +2.35 -1.97", "O6 -2.234 0.495 -0.126 -1.45 -1.39", "O7 0.040 -2.808 -0.739 -1.49 -0.79", "O8 2.085 -1.558 0.705 -1.49 -1.13", "O9 0.921 0.514 2.262 -1.51 -0.96", "Si10 -1.177 -2.773 0.344 +3.18 -0.71", "O11 -1.139 -0.656 -2.270 -1.42 -1.49", "O12 -1.190 1.760 -2.292 -1.43 -1.43", "O13 2.202 -0.752 -1.683 -1.50 -1.11", "O14 2.202 1.798 -1.669 -1.50 -1.07", "O15 -1.241 2.675 1.475 -1.49 -0.92", "O16 2.035 2.621 0.701 -1.50 -1.08", "O17 4.216 0.539 -0.039 -1.49 -1.67", "O18 3.473 0.525 2.448 -1.48 -1.62"]}, "primitive_cell_Å": ["3.2906 3.2906 2.9854", "-3.2906 -3.2906 2.9854", "3.2906 -3.2906 -2.9854"], "supercell_matrix": [[3, 1, 1], [-1, 0, 2], [-2, -3, -2]], "nearest_image_Å": 13.7}, "run_times": ["r²SCAN relaxation in VASP, with core levels and a triplet's single point (180 atoms): 1,765 s on 16 vCPUs (AMD EPYC).", "r²SCAN relaxation of the perfect cell in VASP, with core levels (180 atoms): 632 s on 16 vCPUs (AMD EPYC).", "r²SCAN single point in VASP, and its Bader charges in critic2, 2 runs (180 atoms): 295 to 389 s each on 16 vCPUs (AMD EPYC, Intel Xeon).", "r²SCAN single points without a core hole and with each, in VASP, from a semilocal warm-up, 4 runs (180 atoms): 908 to 2,394 s each on 16 vCPUs (AMD EPYC, Intel Xeon).", "HSE06 single point without a core hole, in VASP, from a semilocal warm-up, 2 runs (180 atoms): 2,444 to 2,858 s each on 16 vCPUs (AMD EPYC).", "HSE06 single point with a core hole, in VASP, from a semilocal warm-up, 6 runs (180 atoms): 1,643 to 2,888 s each on 16 vCPUs (AMD EPYC, Intel Xeon).", "PBEsol single points without a core hole and with each, in VASP, from a semilocal warm-up, 4 runs (180 atoms): 298 to 1,310 s each on 16 vCPUs (AMD EPYC).", "PBEsol single point without a core hole, in VASP, from a semilocal warm-up (180 atoms): 259 s on 16 vCPUs (AMD EPYC)."]}